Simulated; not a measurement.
{"formula": "Cs2SiBr6", "space_group": "Fm-3m", "property": "refractive index and optical absorption", "method": {"name": "r²SCAN+rVV10 by independent particles, moved to HSE06's gap, without excitons, local fields, phonons or spin–orbit coupling", "program": "dft", "known_error": "In our tests on 54 crystals with direct gaps over 1.2 eV, it missed the refractive index measured below the gap by 3% on average, while Abbe numbers were about a quarter too high, and absorption near the edge was often only half the measured."}, "notes": ["The onsets share the error of HSE06's gap. In our tests on 150 semiconductors to which it gave 1 to 4 eV, HSE06 missed the measured gap by 0.3 eV on average, and was up to about 1 eV too narrow in ionic ones.", "The remaining notes are on the crystal's structure and ground state.", "The gap of a halide in r²SCAN+rVV10 is typically 25 to 35% too narrow, by our tests."], "caution": "Some of these results are doubtful; see the notes after them.", "values": {"refractive_index_at_long_wavelengths": 1.87, "electronic_permittivity": 3.49, "refractive_index_at_589_nm": 1.91, "abbe_number": null, "onset_of_direct_absorption_at_1_per_μm_eV": 3.23, "onset_above_band_gap_eV": 0.53, "onset_of_direct_absorption_at_10_per_μm_eV": 6.38, "direct_absorption_at_589_nm_per_μm": 0, "efficiency_of_an_ideal_solar_cell_0.5_μm_thick_by_direct_absorption_percent": 2.2}, "structure": {"cell": {"a": 10.563}, "sites": [["Cs", "8c", 0.25, 0.25, 0.25], ["Si", "4a", 0, 0, 0], ["Br", "24e", 0.2294, 0, 0]], "relaxed_in": "r²SCAN+rVV10", "starting_structure": "a calculated one from the Alexandria database"}, "ground_state": {"method": "r²SCAN+rVV10", "program": "dft", "energy_above_hull_meV_per_atom": 14, "magnetic_order": "none"}, "notes_on_the_results": {"notes": ["Every transition is moved up by 0.72 eV, which makes the least direct gap 2.70 eV, as in HSE06. That is also its band gap.", "The transition across r²SCAN+rVV10's least direct gap, at Γ, is forbidden or nearly so: its Kane energy 2|p|²/m is under 0.01 eV. The first transition at that point whose mean Kane energy is 1 eV or more lies 0.51 eV higher.", "Direct absorption that is under 1 per μm, but can still matter in a thick piece, begins at the least direct gap of 2.70 eV.", "Up to 10 eV, the mean ε₂, smoothed by 0.1 eV, has peaks of 0.72 at 4.2 eV, 6.3 at 7.7 eV and 7.0 at 8.7 eV.", "The index rises by 0.0381 from 656 to 486 nm, for an Abbe number of 23.9, which doesn't count, since the crystal absorbs at or near those wavelengths.", "Sunlight (AM1.5G) offers 4.0 mA/cm² above the band gap of 2.70 eV, of which a film 500 nm thick on a mirror, with no reflection at its front, absorbs 1.0. With only the radiative loss of a perfect absorber with that gap, a film's efficiency would be 2.2%.", "Spin–orbit coupling, which is left out, narrows the band gap by 0.09 eV, and may move the onsets by as much."]}, "run_times": {"this_property": ["HSE06 single point with band energies (9 atoms, 3×3×3 k-mesh, bands at 3 k-points): 9 s on 16 vCPUs (Intel Xeon).", "r²SCAN+rVV10 single point with independent-particle optics (9 atoms, 4×4×4 k-mesh, 84 bands, k·p interpolation between the k-points): 16 s on 4 vCPUs (Intel Xeon).", "r²SCAN+rVV10 single point with independent-particle optics (9 atoms, 4×4×4 k-mesh, 1 k-point for the optics, 19 empty bands): 17 s on 4 vCPUs (Intel Xeon).", "Together these used 4.6 vCPU-minutes."]}}